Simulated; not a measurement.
{"formula": "FrLaZnSe3", "space_group": "Cmcm", "property": "electric field gradients and quadrupole couplings", "method": {"name": "r²SCAN+rVV10", "program": "dft", "known_error": "In our tests on 74 crystals, 83 quadrupole couplings of various elements lay typically 10% from the measured ones, and within 25% four times in five, though small ones can be far off."}, "notes": ["The gradients are for atoms at rest. Vzz is the tensor's principal value of largest size. A coupling is the size of eQVzz/h, for the isotope's tabulated quadrupole moment Q (Stone, IAEA, INDC(NDS)-0833, 2021). A site's number counts its element's sites in the structure's order.", "We haven't compared a gradient at Fr with measurement, so the known error doesn't cover it.", "The values leave out spin–orbit coupling.", "The remaining notes are on the crystal's structure and ground state.", "Nearly all the compounds of Fr from which the hull is built are copies of like elements' compounds, so a missing competing phase is likelier than usual.", "The gap in r²SCAN+rVV10 is typically 20 to 30% too narrow, by our tests.", "With spin–orbit coupling a gap in r²SCAN+rVV10 is usually too narrow, so it needn't be nearer the real one than the gap without."], "caution": "Some of these results are doubtful; see the notes after them.", "values": {"sites": {"Fr": {"Vzz_1e21_V_per_m2": 9.85, "asymmetry": 0.83}, "La": {"Vzz_1e21_V_per_m2": 5.21, "asymmetry": 0.13, "Vzz_axis": "at 30° to its shortest bond (to Se)", "isotope": "139La", "quadrupole_coupling_size_MHz": 25.9, "highest_NQR_line_MHz": 5.55}, "Zn": {"Vzz_1e21_V_per_m2": -4.64, "asymmetry": 0.1, "isotope": "67Zn", "quadrupole_coupling_size_MHz": 13.7, "highest_NQR_line_MHz": 4.1}, "Se1": {"Vzz_1e21_V_per_m2": 15.2, "asymmetry": 0.74}, "Se2": {"Vzz_1e21_V_per_m2": 18.0, "asymmetry": 0.12}}}, "structure": {"cell": {"a": 4.314, "b": 16.018, "c": 11.452}, "sites": [["Fr", "4c", 0, 0.2609, 0.25], ["La", "4a", 0, 0, 0], ["Zn", "4c", 0, 0.5413, 0.25], ["Se", "4c", 0, 0.9485, 0.25], ["Se", "8f", 0, 0.3796, 0.5688]], "relaxed_in": "r²SCAN+rVV10", "starting_structure": "a guess, made by putting other elements into another crystal's structure, with its cell estimated from like compounds, by learned potentials and a fit to DFT's volumes"}, "ground_state": {"method": "r²SCAN+rVV10", "program": "dft", "energy_above_hull_meV_per_atom": 0, "magnetic_order": "none"}, "notes_on_the_results": {"notes": ["Among the atoms of La, Vzz lies along 2 different directions.", "Where the asymmetry is near 1, Vzz's sign and axis say little."]}, "run_times": {"this_property": ["r²SCAN+rVV10 single point with electric field gradients (12 atoms, 120 k-points): 60 s on 4 vCPUs (Intel Xeon)."]}}